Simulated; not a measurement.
{"formula": "Ca2SnO4", "space_group": "Pbam", "property": "point defect", "of": {"defect": "O vacancy", "site": ["O", "4g", 0.2274, 0.0483, 0]}, "method": {"name": "HSE06 supercell at one k-point, with the atoms relaxed from where r²SCAN left them after a search in PBEsol, and corrected for its size, with r²SCAN's changes of energy in a larger supercell of 224 atoms", "program": "VASP 6.6.1, with our DFT code for the band gap and the permittivities, and pydefect 0.10.1 for the correction", "known_error": "Seven anion vacancies' levels were 0.5 eV from measured ones on average; those tests had no larger supercell and no relaxation in the hybrid."}, "notes": ["An element's sites are numbered in the order in which the structure lists them.", "The remaining notes are on the crystal's structure and ground state.", "The gap in r²SCAN is typically 20 to 30% too narrow, by our tests."], "caution": "Some of these results are doubtful; see the notes after them.", "structure": {"cell": {"a": 5.743, "b": 9.717, "c": 3.266}, "sites": [["Ca", "4g", 0.0702, 0.3184, 0], ["Sn", "2b", 0, 0, 0.5], ["O", "4g", 0.2274, 0.0483, 0], ["O", "4h", 0.1357, 0.8073, 0.5]], "relaxed_in": "r²SCAN", "starting_structure": "a measured one from the Crystallography Open Database"}, "values": {"host_band_gap_eV": 4.54, "stable_charges": [2, 1, 0], "further_charges_may_be_stable": true, "transition_levels": [{"charges": "+2/+1", "above_valence_band_eV": 2.98, "below_conduction_band_eV": 1.55}, {"charges": "+1/0", "above_valence_band_eV": 3.17, "below_conduction_band_eV": 1.37}], "capture_of_a_carrier": {"charge_before": 1, "captures": "hole", "zero_phonon_line_eV": 2.98, "relaxation_energy_eV": 1.14, "mean_phonon_energy_meV": 49, "huang_rhys_factor": 23.4, "classical_barrier_to_nonradiative_capture_eV": 0.75, "emission_peak_if_radiative_eV": 1.85, "emission_width_at_300_K_eV": 0.65}}, "ground_state": {"method": "r²SCAN", "program": "our DFT code", "energy_above_hull_meV_per_atom": 0, "magnetic_order": "none"}, "notes_on_the_results": {"notes": ["Charges from +2 to 0 were calculated, in a supercell of 84 atoms whose images lie 11.3 Å apart. There, at one mean-value k-point, away from Γ, VASP relaxed twelve defect structures with PBEsol, and then, with r²SCAN, the best at each charge that the defect held. A relaxation stops, often at its first step in the second functional, once it is predicted to gain under 4 meV more in the first or 8 meV in the second, and that gain is counted. One that runs out of steps may have up to 50 meV left. The size correction (after Kumagai and Oba) uses a static permittivity of 10.6 to 12.8 by axis. Each of two sites of O had its own search through the charges. The numbers here are for the site O1, on which the defect costs least in r²SCAN, to within 0.1 eV, in mid-gap.", "VASP then relaxed the perfect cell and three of the defect's structures in HSE06, on the same lattice. The perfect cell's atoms moved by up to 0.01 Å, which gained 0.03 eV, and the defect's structures were given the same moves beforehand. The valence-band top is the perfect cell's highest level, moved by r²SCAN's step from its k-point to the true top. The gap of 4.54 eV is HSE06's by our DFT code on r²SCAN's structure, plus the 0.04 eV by which relaxing widened it at the cell's k-point. These values leave out spin–orbit coupling, which hardly changes the ground state's gap.", "With r²SCAN, VASP also relaxed the states that are stable or nearly so in a larger supercell, of 224 atoms whose images lie 15.0 Å apart, and corrected them likewise. That changed their energies by −0.05 eV at +2, −0.01 eV at +1 and 0.00 eV at 0. HSE06 wasn't run in that cell, and its energies at those charges are given the same changes.", "As the Fermi level rises through the gap, the defect's charge goes from +2 to +1, then 0. (+2/+1) lies 2.98 eV above the valence-band top and 1.55 eV below the conduction-band bottom. (+1/0) lies 3.17 eV above the valence-band top and 1.37 eV below the conduction-band bottom. No negative state was found to be stable in the gap.", "Counting from the valence-band top, the study from r²SCAN's energies, in HSE06's gap of 4.50 eV on r²SCAN's structure, has (+2/+1) at 2.79 eV; (+1/0) at 3.05 eV.", "At a charge of +2, its 2 nearest Sn (at first 2.14 Å away) move about 0.3 Å outwards, and its 2 nearest Ca (at first 2.36 to 2.52 Å away) move about 0.25 Å outwards. At a charge of +1, with one unpaired electron and 78% of the atoms' spin on two Sn and five O, its 2 nearest Sn (at first 2.14 Å away) move about 0.1 Å outwards, and its 2 nearest Ca (at first 2.36 to 2.52 Å away) move about 0.15 Å outwards. At a charge of 0, its 2 nearest Sn (at first 2.14 Å away) move about 0.05 Å inwards, and its 2 nearest Ca (at first 2.36 to 2.52 Å away) move about 0.1 Å outwards.", "The defect's own relaxation in HSE06 gained 0.00 eV at +2, 0.02 eV at +1 and 0.01 eV at 0.", "At a charge of +1 the defect can capture a hole from the valence-band top, which frees 2.98 eV. The atoms then move, by 3.1 amu^½ Å in mass-weighted distance, and give 1.14 eV to phonons, so the emission peaks at 1.85 eV. Of that relaxation, 0.36 eV is the correction for the cell's size, mostly for the ions' polarisation beyond it. The motion and its forces are only those within the cell. By the forces that set off that motion, the phonons' mean energy is 49 meV, and so the Huang–Rhys factor is 23. That makes the band 0.55 eV wide at half its height in the cold, and 0.65 eV at 300 K. The two states' parabolas cross 0.75 eV up, which is the classical barrier to capture without light. Any error in HSE06's gap passes into these energies. Stiff modes rule the phonons' mean energy, so the Huang–Rhys factor is a lower bound. In our one test, HSE06 put the emission of C in GaN 0.6 eV too low.", "No run was made at a negative charge, since the search stops where PBEsol shows no level of the defect's own for more electrons, so such a state isn't ruled out.", "The levels on the other site are only for information, and are from r²SCAN's energies in the first supercell, counted from HSE06's valence-band top. On O2 it costs 0.39 eV more in mid-gap, and has (+2/+1) at 2.48 eV; (+1/0) at 2.68 eV. Another site is within 0.1 eV of the cheapest somewhere in the gap, and its donor and deepest levels may differ from the reported site's by over 0.25 eV, so the real crystal may have both sites' levels.", "The charge +1 is stable by only 0.09 eV, which is within this method's error, so it may not be stable at all. HSE06 often makes so wide a gap too narrow, by a few tenths of an eV or, in the widest, by over 2 eV, so levels may lie further from one edge or both than is given, and one just inside the true gap may be missed."]}, "run_times": {"this_property": ["Our DFT code, r²SCAN single point (14 atoms, 60 k-points): 6 s on 4 vCPUs (Intel Xeon 6975P-C).", "Our DFT code, HSE06 single point with band energies (14 atoms, 30 k-points, bands at 7 k-points): 50 s on 16 vCPUs (AMD EPYC).", "Our DFT code, r²SCAN single point with band energies (14 atoms, 135 k-points, bands at 4 k-points): 12 s on 4 vCPUs (AMD EPYC).", "Our DFT code, r²SCAN DFPT Γ-point phonons, permittivity and Born charges with their ground state (14 atoms, 60 k-points, further k-points of its own for the field's response): 73 s on 4 vCPUs (Intel Xeon).", "pydefect, finite-size charge corrections, 18 runs: 2 to 3 s each on 4 vCPUs, summing to 38 s.", "Its runs, timed or not, include those on the perfect crystal, and the semilocal search for the defect's structures."]}}